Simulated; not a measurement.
{"formula": "(N2H5)(H2PO4)", "space_group": "P2_12_12_1", "property": "spin–orbit splittings at the band edges", "method": {"name": "r²SCAN with spin–orbit coupling", "program": "dft", "known_error": "In our tests on 11 semiconductors with no atom heavier than tellurium, r²SCAN's split-off energies were typically 5% under the measured ones (in Carrier and Wei, arXiv:cond-mat/0403409), while its gaps are usually too narrow, and its spin splittings have had only one test against measurement (Sakano et al., arXiv:1205.3005)."}, "notes": ["The bands, and so the gap, were made self-consistent with spin–orbit coupling, with no atom moved.", "Coordinates of k are in the reciprocal axes of the conventional cell.", "The remaining notes are on the crystal's structure and ground state.", "In a crystal of molecules, the gap in r²SCAN+rVV10 was typically 35 to 45% narrower than by G₀W₀ in our tests."], "values": {"r²SCAN_gap_without_the_coupling_eV": 6.25, "r²SCAN_gap_with_the_coupling_eV": 6.25, "valence_top_at": "near k = (0, 0, 0.42)", "conduction_bottom_at": "Γ", "valence_spin_splitting_meV": 2, "conduction_spin_splitting_meV": 0, "conduction_spin_splitting_coefficient_α_eV_Å": "under 0.05"}, "structure": {"cell": {"a": 5.577, "b": 7.738, "c": 10.419}, "sites": [["P", "4a", 0.0927, 0.1845, 0.1512], ["O", "4a", 0.1378, 0.0761, 0.2758], ["O", "4a", 0.1904, 0.6885, 0.3598], ["O", "4a", 0.1897, 0.3653, 0.1732], ["O", "4a", 0.2017, 0.0962, 0.0349], ["N", "4a", 0.0488, 0.6503, 0.9068], ["N", "4a", 0.0943, 0.3058, 0.5953], ["H", "4a", 0.0054, 0.9871, 0.2962], ["H", "4a", 0.02, 0.9077, 0.917], ["H", "4a", 0.0635, 0.0468, 0.5722], ["H", "4a", 0.1375, 0.6304, 0.8204], ["H", "4a", 0.1637, 0.3159, 0.6856], ["H", "4a", 0.1798, 0.6631, 0.9798], ["H", "4a", 0.2452, 0.7739, 0.429]], "relaxed_in": "r²SCAN+rVV10", "starting_structure": "a measured one from the Crystallography Open Database"}, "ground_state": {"method": "r²SCAN+rVV10", "program": "dft", "energy_above_hull_meV_per_atom": 106, "magnetic_order": "none"}, "notes_on_the_results": {"notes": ["Without the coupling, neither edge is a threefold level that lies clear of the other bands, so no split-off energy is given.", "Spins at the valence edge: the band's two branches lie 1.8 meV apart. The edge lies 0.050 Å⁻¹ from the zone-boundary point k = (0, 0, 0.5), where time reversal makes them meet, and 1.0 meV higher than the band there. At that point the level is fourfold, or nearly, so no one linear coefficient describes it.", "Spins at the conduction edge: the band's two branches lie within 1 meV of each other. Near Γ they have no splitting that is linear in k, or one with a coefficient under 0.05 eV Å."]}, "run_times": {"this_property": ["r²SCAN single point (56 atoms, 24 k-points): 24 s on 4 vCPUs (AMD EPYC).", "r²SCAN single point (56 atoms, 90 k-points): 11 s on 16 vCPUs (AMD EPYC).", "r²SCAN single point with band energies, 2 runs (56 atoms, 24 k-points): 15 s (bands at 29 k-points) and 29 s (bands at 58 k-points) on 16 vCPUs (AMD EPYC).", "r²SCAN+SOC single point with band energies (56 atoms, 24 k-points, with a search for the band edges over many further k-points): 97 s on 16 vCPUs (AMD EPYC).", "Together these used 42 vCPU-minutes."]}}